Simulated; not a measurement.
{"formula": "ZnGe(SO4)3", "space_group": "R3c", "property": "Raman spectrum", "method": {"name": "harmonic modes at Γ, from force constants, Born charges and Raman tensors by perturbation theory in r²SCAN, with Placzek's formula for a powder's areas at 532 nm and 300 K, off resonance", "program": "The DFT code, with our own scripts for the modes, their symmetries and their areas", "known_error": "In our tests on 40 insulators, half of 110 measured Raman lines were met within 1.4%, and nine in ten within 7%; the line of largest area was the one that is measured strongest in 8 of 10 crystals (whose spectra we took from memory), and no efficiency was set against a measured one."}, "notes": ["Strongest means of largest area. Widths aren't calculated, and a narrow line may stand taller.", "Only a few kinds of bond are examined in naming a mode's motion, so it may also stretch others.", "Polar modes are given at their transverse frequencies, with only the Raman area that is scattered within about 15 cm⁻¹ of those. Their longitudinal and oblique waves scatter at other frequencies, and are left out of the lines, the total and the shares.", "Stability away from Γ wasn't calculated.", "The remaining notes are on the crystal's structure and ground state.", "The gap in r²SCAN is typically 20 to 30% too narrow, by our tests."], "caution": "Some of these results are doubtful; see the notes after them.", "values": {"lines_allowed_by_symmetry": 49, "strongest_line_cm-1": 657, "strongest_line_percent_of_area": 16, "strongest_line_efficiency_1e-9_per_cm_per_sr": 46, "total_efficiency_1e-9_per_cm_per_sr": 280, "lines": [{"frequency_cm-1": 62, "symmetry": "E", "area_percent_of_strongest": "<1", "kinetic_energy_and_motion": "O 81%, S 18%; shifts SO₄ groups"}, {"frequency_cm-1": 89, "symmetry": "E", "area_percent_of_strongest": "<1", "kinetic_energy_and_motion": "O 70%, Zn 28%; turns SO₄ groups"}, {"frequency_cm-1": 104, "symmetry": "A1", "area_percent_of_strongest": 19, "kinetic_energy_and_motion": "O 53%, S 23%, Zn 21%; shifts SO₄ groups"}, {"frequency_cm-1": 122, "symmetry": "E", "area_percent_of_strongest": "<1", "kinetic_energy_and_motion": "O 51%, Zn 28%"}, {"frequency_cm-1": 132, "symmetry": "A1", "area_percent_of_strongest": "<1", "kinetic_energy_and_motion": "O 54%, Zn 24%, Ge 18%"}, {"frequency_cm-1": 135, "symmetry": "E", "area_percent_of_strongest": "<1", "kinetic_energy_and_motion": "O 67%, Zn 17%, S 15%"}, {"frequency_cm-1": 148, "symmetry": "E", "area_percent_of_strongest": "<1", "kinetic_energy_and_motion": "O 57%, Zn 27%"}, {"frequency_cm-1": 152, "symmetry": "E", "area_percent_of_strongest": "<1", "kinetic_energy_and_motion": "O 68%, Zn 17%"}, {"frequency_cm-1": 176, "symmetry": "E", "area_percent_of_strongest": 4, "kinetic_energy_and_motion": "O 72%; turns SO₄ groups"}, {"frequency_cm-1": 186, "symmetry": "E", "area_percent_of_strongest": 3, "kinetic_energy_and_motion": "O 78%"}, {"frequency_cm-1": 193, "symmetry": "A1", "area_percent_of_strongest": 3, "kinetic_energy_and_motion": "O 71%, S 16%"}, {"frequency_cm-1": 198, "symmetry": "A1", "area_percent_of_strongest": 30, "kinetic_energy_and_motion": "O 69%"}, {"frequency_cm-1": 205, "symmetry": "E", "area_percent_of_strongest": 13, "kinetic_energy_and_motion": "O 56%, Zn 25%"}, {"frequency_cm-1": 220, "symmetry": "E", "area_percent_of_strongest": 6, "kinetic_energy_and_motion": "O 67%, Ge 20%"}, {"frequency_cm-1": 228, "symmetry": "A1", "area_percent_of_strongest": 5, "kinetic_energy_and_motion": "O 69%, Ge 26%; turns SO₄ groups"}, {"frequency_cm-1": 233, "symmetry": "E", "area_percent_of_strongest": 8, "kinetic_energy_and_motion": "O 67%, S 17%; shifts SO₄ groups"}, {"frequency_cm-1": 262, "symmetry": "E", "area_percent_of_strongest": "<1", "kinetic_energy_and_motion": "O 58%, S 16%; shifts SO₄ groups"}, {"frequency_cm-1": 268, "symmetry": "A1", "area_percent_of_strongest": 2, "kinetic_energy_and_motion": "O 82%; turns SO₄ groups"}, {"frequency_cm-1": 287, "symmetry": "E", "area_percent_of_strongest": 4, "kinetic_energy_and_motion": "Ge 54%, O 36%"}, {"frequency_cm-1": 336, "symmetry": "E", "area_percent_of_strongest": "<1", "kinetic_energy_and_motion": "O 90%; turns SO₄ groups"}, {"frequency_cm-1": 394, "symmetry": "A1", "area_percent_of_strongest": "<1", "kinetic_energy_and_motion": "O 74%, Ge 21%; stretches Ge–O"}, {"frequency_cm-1": 401, "symmetry": "E", "area_percent_of_strongest": 3, "kinetic_energy_and_motion": "O 94%; bends SO₄ groups"}, {"frequency_cm-1": 409, "symmetry": "E", "area_percent_of_strongest": 4, "kinetic_energy_and_motion": "O 77%, Ge 18%"}, {"frequency_cm-1": 427, "symmetry": "E", "area_percent_of_strongest": 1, "kinetic_energy_and_motion": "O 98%; bends SO₄ groups"}, {"frequency_cm-1": 446, "symmetry": "A1", "area_percent_of_strongest": 19, "kinetic_energy_and_motion": "O 99%; bends SO₄ groups"}, {"frequency_cm-1": 476, "symmetry": "E", "area_percent_of_strongest": 12, "kinetic_energy_and_motion": "O 98%; bends SO₄ groups"}, {"frequency_cm-1": 481, "symmetry": "E", "area_percent_of_strongest": 4, "kinetic_energy_and_motion": "O 95%; bends SO₄ groups"}, {"frequency_cm-1": 483, "symmetry": "A1", "area_percent_of_strongest": 100, "kinetic_energy_and_motion": "O 96%; bends SO₄ groups"}, {"frequency_cm-1": 562, "symmetry": "E", "area_percent_of_strongest": 5, "kinetic_energy_and_motion": "O 75%, S 25%; bends SO₄ groups"}, {"frequency_cm-1": 570, "symmetry": "E", "area_percent_of_strongest": 9, "kinetic_energy_and_motion": "O 74%, S 25%; bends SO₄ groups"}, {"frequency_cm-1": 573, "symmetry": "A1", "area_percent_of_strongest": 7, "kinetic_energy_and_motion": "O 76%, S 22%; bends SO₄ groups"}, {"frequency_cm-1": 596, "symmetry": "E", "area_percent_of_strongest": 16, "kinetic_energy_and_motion": "O 70%, S 29%; bends SO₄ groups"}, {"frequency_cm-1": 613, "symmetry": "A1", "area_percent_of_strongest": 3, "kinetic_energy_and_motion": "O 64%, S 31%; bends SO₄ groups"}, {"frequency_cm-1": 615, "symmetry": "E", "area_percent_of_strongest": 2, "kinetic_energy_and_motion": "O 61%, S 34%; bends SO₄ groups"}, {"frequency_cm-1": 657, "symmetry": "A1", "area_percent_of_strongest": 100, "kinetic_energy_and_motion": "O 69%, S 31%; bends SO₄ groups"}, {"frequency_cm-1": 665, "symmetry": "E", "area_percent_of_strongest": 2, "kinetic_energy_and_motion": "O 71%, S 27%; bends SO₄ groups"}, {"frequency_cm-1": 673, "symmetry": "E", "area_percent_of_strongest": 12, "kinetic_energy_and_motion": "O 71%, S 26%; bends SO₄ groups"}, {"frequency_cm-1": 883, "symmetry": "E", "area_percent_of_strongest": 21, "kinetic_energy_and_motion": "O 59%, S 41%; stretches S–O antisymmetrically"}, {"frequency_cm-1": 947, "symmetry": "E", "area_percent_of_strongest": 2, "kinetic_energy_and_motion": "O 71%, S 29%; stretches S–O antisymmetrically"}, {"frequency_cm-1": 952, "symmetry": "A1", "area_percent_of_strongest": 1, "kinetic_energy_and_motion": "O 62%, S 38%; stretches S–O antisymmetrically"}, {"frequency_cm-1": 1033, "symmetry": "E", "area_percent_of_strongest": 3, "kinetic_energy_and_motion": "O 85%; stretches S–O"}, {"frequency_cm-1": 1036, "symmetry": "E", "area_percent_of_strongest": 4, "kinetic_energy_and_motion": "O 87%; stretches S–O"}, {"frequency_cm-1": 1083, "symmetry": "A1", "area_percent_of_strongest": 49, "kinetic_energy_and_motion": "O 96%; stretches S–O"}, {"frequency_cm-1": 1160, "symmetry": "E", "area_percent_of_strongest": 30, "kinetic_energy_and_motion": "O 68%, S 32%; stretches S–O antisymmetrically"}, {"frequency_cm-1": 1176, "symmetry": "E", "area_percent_of_strongest": 16, "kinetic_energy_and_motion": "O 69%, S 31%; stretches S–O antisymmetrically"}, {"frequency_cm-1": 1230, "symmetry": "E", "area_percent_of_strongest": 15, "kinetic_energy_and_motion": "O 55%, S 45%; stretches S–O antisymmetrically"}, {"frequency_cm-1": 1258, "symmetry": "A1", "area_percent_of_strongest": 48, "kinetic_energy_and_motion": "O 65%, S 35%; stretches S–O antisymmetrically"}, {"frequency_cm-1": 1265, "symmetry": "A1", "area_percent_of_strongest": 4, "kinetic_energy_and_motion": "O 56%, S 44%; stretches S–O antisymmetrically"}, {"frequency_cm-1": 1273, "symmetry": "E", "area_percent_of_strongest": 15, "kinetic_energy_and_motion": "O 57%, S 43%; stretches S–O antisymmetrically"}], "optical_modes_by_where_symmetry_allows_them": {"Raman and infrared": "16A1 + 33E", "neither Raman nor infrared": "17A2"}, "mean_electronic_permittivity": 2.67}, "structure": {"cell": {"a": 7.963, "c": 23.209}, "sites": [["Zn", "6a", 0, 0, 0.0047], ["Ge", "6a", 0, 0, 0.1988], ["S", "18b", 0.0545, 0.3668, 0.2712], ["O", "18b", 0.0791, 0.2276, 0.5623], ["O", "18b", 0.0938, 0.2137, 0.2485], ["O", "18b", 0.0953, 0.478, 0.6231], ["O", "18b", 0.1925, 0.4379, 0.3225]], "relaxed_in": "r²SCAN", "starting_structure": "a calculated one from the Materials Project"}, "ground_state": {"method": "r²SCAN", "program": "dft", "energy_above_hull_meV_per_atom": 3, "magnetic_order": "none"}, "notes_on_the_results": {"notes": ["The line at 483 cm⁻¹ is 100% as strong as the strongest, so a small error could make them change places.", "In the vibration at 657 cm⁻¹, with the largest move of an atom taken as 0.1 Å, the first-order changes of length include 0.00 to +0.04 Å for S–O (1.44 to 1.53 Å long, and changing most at 1.53), +0.06 to +0.08 Å for Ge–O (1.87 to 1.88 Å long) and −0.10 to −0.03 Å for Zn–O (2.06 to 2.08 Å long).", "For the three strongest lines, the sites with at least 15% of the kinetic energy are: S (31%), O1 (21%), O2 (17%) and O4 (16%) in the A1 line at 657 cm⁻¹; O1 (31%), O4 (28%), O3 (21%) and O2 (17%) in the A1 line at 483 cm⁻¹; O2 (54%) and O1 (15%) in the A1 line at 1083 cm⁻¹. An element's sites are numbered in the structure's order.", "The remaining notes are on the crystal's structure and ground state.", "The crystal's relaxation moved far from the starting structure."]}, "run_times": {"this_property": ["r²SCAN DFPT Γ-point phonons, permittivity and Born charges with their ground state (34 atoms, 25 k-points, further k-points of its own for the field's response): 3.8 min on 16 vCPUs (Intel Xeon).", "r²SCAN DFPT Raman tensors and χ⁽²⁾ with their ground state (34 atoms, 2×2×2 k-mesh, 3×3×3 k-mesh for the density and further k-points of its own for the field's response): 2.6 min on 16 vCPUs (Intel Xeon).", "Together these used 1.7 vCPU-hours."]}}